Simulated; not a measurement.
{"formula": "BaPb", "space_group": "Cmcm", "property": "plasma frequency and Fermi velocity", "method": {"name": "r²SCAN", "program": "The DFT code and BoltzTraP2 26.3.1", "known_error": "In our tests on 28 metals, its plasma frequencies missed the measured ones by 13% in the median and were mostly too high, most of all in the magnets Fe and FeSn, at 1.7 and 2.6 times the measured."}, "notes": ["BoltzTraP2 interpolated the bands from 1467 irreducible k-points. The sums over the Fermi surface are at 300 K, without spin–orbit coupling. The plasma frequency is Drude's, unscreened. All electrons are taken to have one mean free path λ, which isn't calculated. Correlations that make electrons heavier are left out."], "values": {"plasma_frequency_eV": 2.14, "rms_fermi_velocity_1e5_m_per_s": 5.19, "resistivity_times_mean_free_path_1e-16_ohm_m2": 61.1, "lowest_plasma_frequency_eV": 1.06, "highest_plasma_frequency_eV": 2.77, "resistivity_times_mean_free_path_along_best_axis_1e-16_ohm_m2": 39.4, "resistivity_times_mean_free_path_along_worst_axis_1e-16_ohm_m2": 181}, "structure": {"cell": {"a": 5.388, "b": 12.736, "c": 4.867}, "sites": [["Ba", "4c", 0, 0.1318, 0.25], ["Pb", "4c", 0, 0.422, 0.25]], "relaxed_in": "r²SCAN", "starting_structure": "a calculated one from the Materials Project"}, "ground_state": {"method": "r²SCAN", "program": "dft", "energy_above_hull_meV_per_atom": 0, "magnetic_order": "none"}, "notes_on_the_results": {"notes": ["The plasma frequency is 2.77 eV along c, 2.22 along a and 1.06 along b, with a root mean square of 2.14. On their own k-mesh, these sums have 0.27 states per eV and atom at the Fermi level.", "The resistivity times λ is 39.4 × 10⁻¹⁶ Ω m² along c, 55.0 along a and 181 along b, with a harmonic mean of 61.1."]}, "run_times": {"this_property": ["r²SCAN single point with band energies, 2 runs (4 atoms, 256 k-points): 13 s (bands at 88 k-points) and 19 s (bands at 218 k-points) on 4 vCPUs (AMD EPYC).", "r²SCAN single point with band energies, 5 runs (4 atoms, 256 k-points): from 9 s (bands at 320 k-points) to 18 s (bands at 1,467 k-points) on 16 vCPUs (AMD EPYC), summing to 57 s.", "BoltzTraP2, band interpolation and Boltzmann transport, 4 runs (4 atoms, 3 bands): from 2 s (88 irreducible k-points) to 11 s (1,467 irreducible k-points) on 4 vCPUs (AMD EPYC), summing to 20 s.", "Together these used 19 vCPU-minutes."]}}